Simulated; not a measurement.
{"formula": "MgAg2Al", "space_group": "P4/mmm", "property": "orbital make-up of the electronic states", "method": {"name": "r²SCAN, with Löwdin's projections of the states", "program": "our DFT code", "known_error": "In our tests on 61 crystals, our DFT code and VASP agreed within 0.05 eV on a centre and 1 point on a share nine times in ten, but another choice of orbitals often changes a share by 10 to 60% of itself, and typically moves a centre by 0.1 eV, or by 0.3 for an early metal's d and 0.7 for a metal's p."}, "notes": ["Our DFT code projects the states on free atoms' orbitals, made orthogonal by Löwdin's method, and our own script averages over energy, so counts and shares are approximate.", "A shell's centre is the mean energy of the middle 80% of its filled states, over all its element's atoms, and its marks are the means around their 10% and 90% points. Its count includes its share of the bonds, so a formally empty shell has one too.", "Energies are from the Fermi level, and states are counted down to −12 eV, or −17 for Al 3p. A shell may have gaps between its marks, so its centre is a mean and needn't be a level. Weight in a distant band can pull a mark far out, and the centre too.", "Densities of states are of both spins, and are converged to about 5%, except beside narrow peaks and in dips. Those at the Fermi level are averaged over about 0.1 eV, so beside a steep edge they take in its tail."], "caution": "Some of these results are doubtful; see the notes after them.", "values": {"filled_shells": {"Ag 4d": {"electrons_per_atom": 9.8, "centre_eV": -5.93, "lower_mark_eV": -6.8, "upper_mark_eV": -4.9}, "Al 3p": {"electrons_per_atom": 2.9, "centre_eV": -3.62, "lower_mark_eV": -7.1, "upper_mark_eV": -0.8}}, "states_at_the_fermi_level_per_eV_per_atom": 0.21, "mean_states_per_eV_per_atom_in_ranges_from_the_fermi_level": {"−1.5 to 0 eV": 0.25, "−0.3 to 0 eV": 0.21, "0 to 0.3 eV": 0.21, "0 to 1.5 eV": 0.25}, "shares_at_the_fermi_level_percent": {"Al 3p": 38, "Ag 4d": 8, "the rest": 54}, "states_at_the_fermi_level_per_eV_per_atom_of_its_element": {"Ag 4d": 0.034, "Al 3p": 0.31}}, "structure": {"cell": {"a": 4.495, "c": 3.331}, "sites": [["Mg", "1a", 0, 0, 0], ["Ag", "2e", 0, 0.5, 0.5], ["Al", "1c", 0.5, 0.5, 0]], "relaxed_in": "r²SCAN", "starting_structure": "a calculated one from the Open Quantum Materials Database"}, "ground_state": {"method": "r²SCAN", "program": "our DFT code", "energy_above_hull_meV_per_atom": 28, "magnetic_order": "none"}, "notes_on_the_results": {"notes": ["Within 1.5 eV of the Fermi level the density of states, per eV and atom and averaged over about 0.1 eV, is highest (0.35) at the upper end of that range. Within 1.5 eV of the Fermi level it is lowest (0.20) at −0.05 eV.", "The rest of the states lies in shells that aren't named, such as most elements' outer s, or in no orbital, as between the atoms. At the Fermi level it is so large that the named shells are a poor description. Most metals' empty p shells aren't projected on, so their neighbours' counts and shares take in part of that weight.", "The remaining notes are on the crystal's structure and ground state.", "The crystal lies 28 meV per atom above another structure of this formula, one from the Materials Project in space group Fm-3m."]}, "run_times": {"this_property": ["Our DFT code, r²SCAN single point with density of states (4 atoms, 704 k-points, 4,500-point k-mesh for the density of states): 23 s on 4 vCPUs (Intel Xeon)."]}}